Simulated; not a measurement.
{"formula": "Sr2ZnAsP", "space_group": "Cmc2_1", "property": "band gap", "method": {"name": "HSE06, without phonons or spin–orbit coupling, but for the values that name the coupling", "program": "dft", "known_error": "In our tests on 150 semiconductors to which it gave 1 to 4 eV, HSE06 missed the measured gap by 0.3 eV on average, and was up to about 1 eV too narrow in ionic ones."}, "structure": {"cell": {"a": 4.242, "b": 16.143, "c": 7.559}, "sites": [["Sr", "4a", 0, 0.0352, 0], ["Sr", "4a", 0, 0.2102, 0.3392], ["Zn", "4a", 0, 0.4053, 0.1476], ["As", "4a", 0, 0.4357, 0.7963], ["P", "4a", 0, 0.1642, 0.723]], "relaxed_in": "r²SCAN+rVV10", "starting_structure": "a calculated one from the Open Quantum Materials Database"}, "values": {"band_gap_eV": 1.25, "gap_type": "direct", "valence_top_at": "Γ", "conduction_bottom_at": "Γ", "least_direct_gap_eV": 1.25, "band_gap_with_spin_orbit_eV": 1.23}, "ground_state": {"method": "r²SCAN+rVV10", "program": "dft", "energy_above_hull_meV_per_atom": 0, "band_gap_eV": 0.91, "magnetic_order": "none"}, "notes_on_the_results": {"notes": ["The gap with spin–orbit coupling is HSE06's, less the 0.02 eV that the coupling takes from the gap in r²SCAN on this structure."]}, "run_times": {"this_property": ["HSE06 single point (10 atoms, 80 k-points): 27 s on 16 vCPUs (AMD EPYC).", "r²SCAN single point, 2 runs (10 atoms): 21 s (40 k-points) and 34 s (160 k-points) on 4 vCPUs (AMD EPYC).", "r²SCAN single point with band energies (10 atoms, 80 k-points, bands at 98 k-points): 17 s on 16 vCPUs (AMD EPYC).", "r²SCAN single point with band energies (10 atoms, 80 k-points, bands at 4 k-points): 29 s on 4 vCPUs (AMD EPYC).", "r²SCAN+SOC single point with band energies (10 atoms, 60 k-points, with a search for the band edges over many further k-points): 40 s on 16 vCPUs (AMD EPYC).", "Together these used 28 vCPU-minutes.", "Of these, the runs added for a study of the band edges with spin–orbit coupling (methods run: r²SCAN, r²SCAN+SOC) used 21 vCPU-minutes.", "A calculation may also rest on runs that weren't added for it."]}}